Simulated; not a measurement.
{"formula": "Sr2SnS3F2", "space_group": "Pnma", "property": "relaxed structure and ground state", "method": {"name": "PBE", "program": "dft", "in_general": "The crystal is relaxed with density functional theory in a plane-wave PAW code, using PBE, a GGA functional, with spin. DFT starts from a learned potential's guess (PET-MAD or PET-OMat) where that lies near the starting structure, and from the starting structure too where the guess goes far. A few collinear magnetic orders are tried wherever a moment survives, and the relaxation keeps the starting symmetry unless such an order lowers it. All this is at 0 K, for perfectly ordered crystals, without zero-point energy, spin–orbit coupling, a Hubbard U or long-range dispersion forces."}, "values": {"volume_Å3_per_atom": 21.63, "density_g_per_cm3": 4.11, "formation_energy_eV_per_atom": -2.175, "band_gap_eV": 2.04, "least_direct_gap_eV": 2.04, "magnetic_order": "none"}, "structure": {"cell": {"a": 6.012, "b": 19.098, "c": 6.028}, "sites": [["Sr", "8d", 0.2469, 0.0734, -0.0021], ["Sn", "4c", 0.3424, 0.25, 0.5737], ["S", "4c", 0.251, 0.25, -0.0237], ["S", "8d", 0.2569, 0.6328, -0.014], ["F", "8d", 0.001, 0.4998, 0.2523]], "relaxed_in": "PBE", "starting_structure": "a measured one from the Crystallography Open Database", "before_relaxation": {"space_group": "Pnma", "cell": {"a": 5.936, "b": 18.842, "c": 5.949}, "sites": [["Sr", "8d", 0.247, 0.0736, 0.002], ["Sn", "4c", 0.335, 0.25, 0.553], ["S", "4c", 0.245, 0.25, 0.001], ["S", "8d", 0.246, 0.6338, 0.006], ["F", "8d", 0.027, 0.503, 0.232]]}}, "measured": ["Measured at an unlisted temperature: a = 5.936 Å, b = 18.842 Å and c = 5.949 Å (Inorganic Chemistry 45, 917, 2006; COD 4343867). The relaxed volume is 4.0% larger. In the measured cell, the relaxed fractional coordinates put every atom within 0.21 Å of its measured place."], "notes_on_the_results": {"notes": ["Relaxed Sr₂SnS₃F₂: space group Pnma, 32 atoms in the primitive cell, 21.63 Å³ per atom, 4.11 g/cm³", "Neighbours: Sr has 4 F (2 at 2.54, 1 at 2.55 and 1 at 2.56 Å) and 5 S at 3.15 to 3.37 Å [1 more S at 3.94 Å]. Sn has 4 S (2 at 2.38, 1 at 2.47 and 1 at 2.49 Å) [SnS₄, with angles of 99, 103, 110 and 141°]. S1 has 2 Sn at 2.47 and 2.49 Å (96° apart) and 2 Sr at 3.37 Å. S2 has 1 Sn at 2.38 Å and 4 Sr at 3.15 to 3.29 Å. F has 4 Sr (2 at 2.54, 1 at 2.55 and 1 at 2.56 Å). The shortest Sn–Sn distance is 3.68 Å.", "DFT ends in this structure both from the starting structure and from a learned potential's guess.", "Formation energy: −2.175 eV per atom, from fcc Sr (space group Fm-3m), grey Sn (space group Fd-3m), orthorhombic S₈ (space group Fddd) and F₂ molecules.", "Magnetism: no moments survive from a start with parallel spins.", "Band gap (PBE): 2.04 eV, direct, at Γ."]}, "run_times": {"this_calculation": ["The learned potential PET-MAD, first guess at the structure, which DFT may not use (32 atoms): 13 s on 4 vCPUs (Intel Xeon).", "PBE single point, 2 runs (32 atoms, 16 k-points, spin-polarised): 26 s each on 4 vCPUs (AMD EPYC).", "PBE single point (32 atoms, 72 k-points): 10 s on 16 vCPUs (AMD EPYC).", "PBE relaxation (32 atoms, 16 k-points, 6 steps): 24 s on 16 vCPUs (Intel Xeon).", "PBE relaxation (32 atoms, 12 k-points, 5 steps): 22 s on 4 vCPUs (AMD EPYC).", "PBE single point with band energies (32 atoms, 16 k-points, bands at 48 k-points): 14 s on 16 vCPUs (AMD EPYC).", "PBE single point with band energies (32 atoms, 16 k-points, bands at 4 k-points): 17 s on 4 vCPUs (AMD EPYC).", "Together these used 20 vCPU-minutes."]}}